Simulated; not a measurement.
{"material": "amorphous Si₅₃B₃₈Zn₉ oxide", "family": "silicate glasses and oxynitrides", "design": {"base": "Si", "second": "B", "second_percent": 38, "third": "Zn", "third_percent": 9, "fourth": null, "fourth_percent": 0, "nitrogen": 0}, "nominal_atomic_percent": {"B": 13.97, "O": 63.24, "Si": 19.49, "Zn": 3.31}, "method": "One cell of this glass, which learned potentials quenched from the melt and DFT then relaxed. One cell's values scatter about the glass's. Springs kept the hot anions from pairing. So fast a quench leaves more disorder than a real glass has, and the composition may really crystallise or unmix. VASP then calculated the cells in r²SCAN+rVV10 at one k-point, without spin. A cell counts as relaxed if no force is over 0.15 eV/Å. A learned potential proposes how the ions follow a strain or a field, and directions in which it slides are pinned. That can leave one cell's modulus a fifth too high. The moduli are Voigt's averages, an upper bound. Neighbours are counted within 1.32 times the cation's usual distance to its three nearest anions, and their means are over the cations. The mean bond length averages each kind of bond's median. The formation energy is from the elements' crystals and molecules, whose runs had their own cutoff and k-meshes, with no correction. The electrons' responses are plain r²SCAN's. The spectrum is of independent electrons on a finer mesh, with the empty bands raised by HSE06's shift. Tauc's line is fitted where α is 30,000 to 200,000 per cm, and no gap is given where it ends well below the cells' lowest transitions. The index is at 633 nm, from ε∞ in a finite field, with that spectrum's dispersion.", "check_against_measurements": {"summary": "Against measurements on dense films and bulk glasses of oxides and oxynitrides, this method's mean error, and its root-mean-square error in a change, were: density 1% low and 5% (45 cases); Young's modulus 18% low and 21% (29 cases); index 1% high and 3% (34 cases); dielectric constant κ 3% low and 37% (76 cases); Tauc gap 13% low and 23% (31 cases, and 1 with no value). Over amorphous materials of all sorts, they were 1% high and 2% for 50 bond lengths, and 1% high and 13% for 53 coordination numbers. No formation energy or thermal conductivity was compared.", "properties": {"density": {"bar": "met", "least_change_taken_as_resolved": "12%"}, "Young's modulus": {"bar": "missed, with an error in a change of 21% (23% among films), against a bar of 11% and 64% for predicting no change", "least_change_taken_as_resolved": "26%"}, "refractive index": {"bar": "missed, with an error in a change of 4.1% among films, against a bar of 3.5% and 19% for predicting no change", "least_change_taken_as_resolved": "7%"}, "dielectric constant κ": {"bar": "missed, with an error in a change of 37% (45% among films), against a bar of 15% and 90% for predicting no change", "least_change_taken_as_resolved": "57%"}, "Tauc gap": {"bar": "missed, with an error in a change of 23%, against a bar of 9% and 39% for predicting no change", "least_change_taken_as_resolved": "26%"}, "mean bond length": {"bar": "missed, with an error in a change of 2.7% among films, against a bar of 2% and 22% for predicting no change", "least_change_taken_as_resolved": "4%"}, "mean coordination number": {"bar": "missed, with an error in a change of 13% (15% among films), against a bar of 10% and 69% for predicting no change", "least_change_taken_as_resolved": "17%"}}}, "atoms_in_the_cell": {"B": 14, "O": 62, "Si": 19, "Zn": 3}, "density_g_per_cm3": 2.257, "youngs_modulus_gpa": 46.943, "mean_coordination": 3.667, "mean_bond_length_angstrom": 1.577, "formation_energy_ev_per_atom": -2.718, "static_dielectric_constant": 4.478, "refractive_index": 1.484, "tauc_gap_ev": 6.597, "bulk_modulus_gpa": 31.552, "shear_modulus_gpa": 18.747, "electronic_dielectric_constant": 2.177, "hse06_gap_between_levels_at_gamma_ev": 5.382, "failures": [], "structure_from_the_learned_potential": {"cubic_cell_side_angstrom": 11.142, "positions_angstrom": {"B": [[5.955, 6.057, 4.394], [9.575, 7.088, 10.902], [1.354, 0.062, 1.699], [8.802, 0.757, 3.274], [5.929, 0.162, 0.682], [8.424, 5.501, 4.288], [1.539, 2.616, 9.345], [0.442, 1.54, 0.142], [1.861, 10.476, 3.794], [8.089, 5.254, 10.95], [6.224, 5.121, 9.35], [10.239, 0.603, 1.981], [6.282, 2.012, 2.307], [2.811, 3.845, 11.062]], "O": [[4.819, 5.567, 4.951], [5.935, 7.195, 3.655], [5.504, 0.596, 5.233], [4.176, 6.509, 7.33], [5.795, 4.315, 8.34], [1.913, 3.688, 0.942], [2.341, 10.946, 2.554], [2.819, 4.52, 6.148], [4.412, 9.101, 2.606], [1.392, 0.142, 4.719], [10.276, 1.817, 6.798], [7.112, 5.387, 4.63], [6.807, 10.437, 8.827], [6.556, 9.628, 4.014], [0.005, 8.011, 7.494], [8.723, 8.874, 8.082], [5.686, 2.57, 3.431], [2.435, 6.09, 1.817], [5.685, 9.964, 0.491], [10.062, 1.322, 3.394], [10.706, 4.383, 7.29], [8.307, 6.577, 10.68], [8.701, 1.075, 9.72], [10.185, 6.871, 0.963], [2.193, 9.203, 6.691], [3.551, 2.313, 4.954], [0.078, 10.774, 1.997], [0.437, 2.103, 10.02], [8.097, 3.913, 7.208], [4.33, 8.769, 5.183], [1.436, 2.694, 8.003], [5.821, 6.418, 9.391], [9.347, 5.31, 5.278], [1.523, 0.856, 0.575], [7.933, 0.707, 4.293], [6.687, 1.847, 8.214], [10.207, 7.669, 9.866], [3.778, 4.829, 11.112], [2.461, 7.017, 10.467], [3.168, 9.391, 0.188], [2.672, 3.087, 9.938], [1.612, 9.239, 9.223], [6.224, 8.214, 7.492], [1.992, 9.116, 4.006], [8.965, 4.595, 0.662], [0.036, 4.844, 2.287], [10.416, 1.591, 0.88], [5.866, 3.043, 6.039], [0.955, 2.92, 5.46], [0.1, 10.656, 7.652], [8.817, 0.19, 2.014], [7.102, 4.588, 10.291], [7.338, 2.603, 1.761], [9.085, 6.319, 7.764], [2.231, 4.117, 3.549], [4.624, 7.335, 0.764], [7.476, 10.307, 6.337], [6.382, 0.945, 10.767], [4.163, 8.466, 9.08], [5.736, 0.784, 1.873], [8.818, 5.778, 3.016], [2.519, 6.933, 5.333]], "Si": [[3.365, 6.333, 0.494], [1.645, 4.72, 2.192], [5.156, 2.145, 4.888], [4.504, 8.972, 1.019], [2.814, 8.539, 9.986], [5.087, 7.395, 8.312], [9.786, 7.686, 8.283], [2.427, 3.45, 5.0], [0.252, 2.974, 6.937], [6.835, 10.873, 4.975], [3.601, 5.909, 5.955], [7.133, 0.779, 9.334], [2.704, 8.542, 5.317], [7.277, 9.423, 7.669], [9.259, 4.982, 6.87], [9.802, 5.506, 1.778], [6.625, 3.262, 7.431], [5.28, 8.661, 3.874], [0.958, 9.333, 7.73]], "Zn": [[10.993, 1.008, 5.137], [10.109, 0.709, 8.464], [8.453, 1.939, 0.44]]}}, "structure_relaxed_by_dft": {"cubic_cell_side_angstrom": 11.127, "positions_angstrom": {"B": [[5.926, 6.022, 4.39], [9.564, 7.001, 10.854], [1.375, 0.068, 1.682], [8.792, 0.751, 3.279], [5.945, 0.173, 0.706], [8.406, 5.405, 4.252], [1.541, 2.625, 9.302], [0.461, 1.571, 0.146], [1.886, 10.499, 3.797], [8.061, 5.162, 10.888], [6.153, 5.088, 9.339], [10.239, 0.613, 1.988], [6.277, 2.022, 2.335], [2.843, 3.85, 11.0]], "O": [[4.798, 5.541, 4.974], [5.896, 7.163, 3.651], [5.464, 0.572, 5.195], [4.158, 6.532, 7.329], [5.723, 4.302, 8.313], [1.995, 3.635, 0.93], [2.362, 10.966, 2.549], [2.774, 4.531, 6.16], [4.411, 9.103, 2.614], [1.418, 0.186, 4.721], [10.207, 1.829, 6.773], [7.093, 5.36, 4.61], [6.84, 10.439, 8.863], [6.573, 9.587, 4.021], [0.026, 8.041, 7.474], [8.735, 8.897, 8.07], [5.634, 2.578, 3.434], [2.426, 6.054, 1.799], [5.698, 9.957, 0.503], [10.061, 1.3, 3.42], [10.669, 4.377, 7.313], [8.302, 6.476, 10.611], [8.714, 1.126, 9.74], [10.158, 6.757, 0.933], [2.213, 9.226, 6.691], [3.522, 2.313, 4.997], [0.096, 10.764, 1.983], [0.442, 2.148, 10.016], [8.054, 3.946, 7.228], [4.34, 8.762, 5.19], [1.407, 2.646, 7.959], [5.78, 6.395, 9.398], [9.334, 5.23, 5.244], [1.534, 0.85, 0.544], [7.911, 0.702, 4.29], [6.694, 1.856, 8.231], [10.19, 7.622, 9.834], [3.781, 4.863, 11.041], [2.432, 7.053, 10.468], [3.165, 9.417, 0.208], [2.681, 3.125, 9.855], [1.604, 9.279, 9.219], [6.229, 8.213, 7.527], [1.998, 9.132, 4.01], [8.969, 4.47, 0.581], [0.054, 4.728, 2.22], [10.438, 1.64, 0.917], [5.867, 3.004, 6.033], [0.913, 2.938, 5.437], [0.11, 10.695, 7.624], [8.816, 0.208, 2.006], [7.031, 4.521, 10.273], [7.342, 2.622, 1.811], [9.077, 6.355, 7.681], [2.248, 4.103, 3.547], [4.61, 7.345, 0.764], [7.434, 10.314, 6.351], [6.378, 0.971, 10.781], [4.153, 8.478, 9.089], [5.757, 0.779, 1.907], [8.793, 5.607, 2.96], [2.507, 6.944, 5.333]], "Si": [[3.354, 6.344, 0.483], [1.671, 4.662, 2.169], [5.121, 2.133, 4.889], [4.505, 8.981, 1.026], [2.798, 8.573, 9.987], [5.072, 7.399, 8.325], [9.787, 7.696, 8.249], [2.4, 3.452, 5.012], [0.217, 2.972, 6.914], [6.813, 10.854, 4.97], [3.577, 5.91, 5.966], [7.146, 0.807, 9.363], [2.713, 8.552, 5.319], [7.274, 9.431, 7.688], [9.234, 4.979, 6.851], [9.796, 5.377, 1.732], [6.596, 3.258, 7.431], [5.28, 8.641, 3.873], [0.971, 9.368, 7.719]], "Zn": [[10.969, 0.968, 5.165], [10.092, 0.746, 8.462], [8.502, 2.076, 0.461]]}}, "run_times": ["melt and quench on the learned potential PET-MAD-S 1.6 (with VASP's single points, to correct its pressure), 6 runs (98 to 103 atoms): 3,967 to 7,510 s each on 4 vCPUs (AMD EPYC, Intel Xeon).", "r²SCAN+rVV10 relaxation in VASP, 6 runs (98 to 103 atoms): 442 to 1,000 s each on 16 vCPUs (AMD EPYC, Intel Xeon).", "r²SCAN response to a field in VASP, 4 runs (98 to 101 atoms): 988 to 1,672 s each on 16 vCPUs (AMD EPYC).", "r²SCAN response to a field in VASP (again, by damped steps, as the Born charges had missed their sum rule), 2 runs (100 to 101 atoms): 1,908 to 4,777 s each on 16 vCPUs (AMD EPYC).", "r²SCAN+rVV10 force constants in VASP, 4 runs (98 to 101 atoms): 846 to 1,333 s each on 16 vCPUs (AMD EPYC, Intel Xeon).", "r²SCAN+rVV10 elastic constants in VASP, 6 runs (98 to 103 atoms): 1,621 to 2,292 s each on 16 vCPUs (AMD EPYC, Intel Xeon).", "HSE06 levels in VASP, 4 runs (98 to 101 atoms): 115 to 269 s each on 16 vCPUs (AMD EPYC, Intel Xeon).", "r²SCAN optical spectrum in VASP, 4 runs (98 to 101 atoms): 362 to 707 s each on 16 vCPUs (AMD EPYC, Intel Xeon)."]}